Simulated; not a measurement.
{"formula": "CsPuVCl6", "space_group": "P312", "property": "refractive index and optical absorption", "method": {"name": "r²SCAN+U+rVV10 by independent particles, moved to HSE06's gap, without excitons, local fields, phonons or spin–orbit coupling", "program": "dft", "known_error": "We have no test on magnets, and in our tests on 54 other crystals with direct gaps over 1.2 eV, it missed the refractive index measured below the gap by 3% on average."}, "notes": ["Spin–orbit coupling, which is left out, splits a partly filled f shell, and may change the gap and this spectrum markedly.", "The onsets share the error of HSE06's gap. We have no test on such magnets, and in our tests on four magnetic dioxides of actinides HSE06 missed the measured gap by 0.3 eV on average.", "The remaining notes are on the crystal's structure and ground state.", "A partly filled 5f shell has several states in r²SCAN, and a calculation can end in one that is up to 0.1 eV per atom above the lowest, with another gap and another ranking of the magnetic orders.", "r²SCAN puts the filled 5f levels of plutonium too high and the empty ones too low, so the real gap may be much wider than r²SCAN's, as it was by 1.5 to 2 eV in our tests of three dioxides.", "r²SCAN+U+rVV10 can choose the wrong magnetic order, or give one to a crystal that really has none."], "caution": "Some of these results are doubtful; see the notes after them.", "values": {"refractive_index_at_long_wavelengths": 1.61, "electronic_permittivity": 2.6, "refractive_index_at_589_nm": 1.63, "refractive_index_at_589_nm_by_polarisation": {"across c": 1.64, "along c": 1.61}, "birefringence_at_long_wavelengths": 0.024, "birefringence_at_589_nm": 0.027, "abbe_number": 51, "onset_of_direct_absorption_at_1_per_μm_eV": 5.46, "onset_above_band_gap_eV": 2.63, "onset_of_direct_absorption_at_10_per_μm_eV": 6.25, "direct_absorption_at_589_nm_per_μm": 0, "efficiency_of_an_ideal_solar_cell_0.5_μm_thick_by_direct_absorption_percent": 0.1}, "structure": {"cell": {"a": 6.723, "c": 7.773}, "sites": [["Cs", "1a", 0, 0, 0], ["Pu", "1d", "1/3", "2/3", 0.5], ["V", "1f", "2/3", "1/3", 0.5], ["Cl", "6l", 0.3741, 0.025, 0.3098]], "relaxed_in": "r²SCAN+U+rVV10 (U = 1 eV on V)", "starting_structure": "a calculated one from the Alexandria database"}, "ground_state": {"method": "r²SCAN+U+rVV10", "program": "dft", "energy_above_hull_meV_per_atom": 80, "magnetic_order": "ferrimagnetic", "kind_of_order_is_decided_in_this_method": false}, "notes_on_the_results": {"notes": ["Every transition is moved up by 2.58 eV, which makes the least direct gap 3.69 eV, as in HSE06. The band gap in HSE06 is 2.83 eV, and without a phonon or the flip of a spin nothing is absorbed between the two.", "The transition across r²SCAN+U+rVV10's least direct gap, at M, is forbidden or nearly so: its Kane energy 2|p|²/m is under 0.01 eV. No transition at that point up to 3.0 eV higher has a mean Kane energy of 1 eV.", "Direct absorption that is under 1 per μm, but can still matter in a thick piece, begins at the least direct gap of 3.69 eV.", "Some polarisation reaches 1 per μm at 3.80 eV, but from 4.08 to 5.46 eV none does, and only at 5.92 eV do they all. By axis, it is first reached at 4.03 eV across c and 5.49 eV along c. In between, the strongest absorption falls back to 0.00 per μm, at 4.93 eV.", "Up to 11 eV, the mean ε₂, smoothed by 0.1 eV, has peaks of 1.1 at 6.5 eV, 2.3 at 9.2 eV and 3.7 at 10.2 eV.", "Sunlight (AM1.5G) offers 2.9 mA/cm² above the band gap of 2.83 eV, of which a film 500 nm thick on a mirror, with no reflection at its front, absorbs 0.0 by direct transitions. With only the radiative loss of a perfect absorber with that gap, a film's efficiency would be 0.1%. That is as uncertain as the absorption near the edge.", "The shift exceeds the gap that it corrects, so the strength of the absorption near the edge is uncertain. Where that absorption is strong, the index is uncertain too, even at long wavelengths. In a magnet one shift for all transitions is crude, and those within an ion's own shell, which colour many such crystals, are missing. Its magnetic order, with its orbitals, has less symmetry than the given structure, and so adds to any difference between polarisations. Domains, or warmth, would average that part out. With Pu, spin–orbit coupling could lower the edge by anything from almost nothing to about 1.2 eV, and no value from this spectrum is corrected for that. If p, d or f levels of Pu form a band edge, spin–orbit coupling mixes them, which can brighten a weak or forbidden transition, though not one that parity forbids, and can shrink the spread between polarisations. r²SCAN+U+rVV10 misplaces the f levels of Pu, so the transitions from or to them are unreliable.", "The order of its spins splits polarisations that the given structure makes alike, so the spread of the onsets is unsure, and the birefringence may owe something to that order.", "A weaker band lies below the main absorption, and the onset at 1 per μm may be either's.", "The remaining notes are on the crystal's structure and ground state.", "The ground state's moments on plutonium are the spins alone, without the orbital moments that spin–orbit coupling brings. The real moments on plutonium, and their order, may be quite different, or they may vanish.", "A distortion to a lower symmetry strains the crystal by up to 0.5% and shifts atoms by up to 0.03 Å, which is averaged out in the structure that is given."]}, "run_times": {"this_property": ["HSE06 single point with band energies, 2 runs (9 atoms, 3×3×3 k-mesh, bands at 5 k-points, spin-polarised): 4.7 to 7.4 min each on 16 vCPUs (Intel Xeon).", "PBEsol+U single point, 2 runs (9 atoms, 12 k-points, spin-polarised): 14 to 18 s each on 4 vCPUs (Intel Xeon).", "PBEsol+U search for the lowest filling of the orbitals (9 atoms, 12 k-points, spin-polarised, light settings): 26 s on 4 vCPUs (Intel Xeon).", "r²SCAN+U+rVV10 single point with independent-particle optics, 2 runs (9 atoms, 144 k-points, spin-polarised): 2.0 min (1 k-point for the optics, 33 empty bands) and 13 min (70 empty bands, k·p interpolation between the k-points) on 16 vCPUs (Intel Xeon).", "Together these used 7.3 vCPU-hours."]}}